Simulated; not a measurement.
{"formula": "Na2Al(OH)4Cl", "space_group": "P4/nmm", "property": "band gap under pressure", "method": {"name": "r²SCAN, from cells of slightly less and more volume with the shape and atoms relaxed, at 0 K", "program": "dft", "known_error": "In our tests of r²SCAN on nine mostly stiff crystals without moments, the gap's dE/d ln V was on average 1.0 eV from the measured one and its dE/dP 7 meV per GPa, though a soft crystal's error per GPa can be many times that."}, "notes": ["The remaining notes are on the crystal's structure and ground state.", "The gap in r²SCAN is typically 20 to 30% too narrow, by our tests."], "values": {"gap_slope_with_pressure_meV_per_GPa": 84.6, "gap_slope_with_log_volume_eV": -2.96, "least_direct_gap_slope_with_log_volume_eV": -2.96, "hydrostatic_bulk_modulus_GPa": 35.1}, "structure": {"origin_choice": 2, "cell": {"a": 7.509, "c": 4.999}, "sites": [["Na", "4d", 0, 0, 0], ["Al", "2b", 0.75, 0.25, 0.5], ["O", "8i", 0.25, 0.5641, 0.2836], ["H", "8i", 0.25, 0.0424, 0.3926], ["Cl", "2c", 0.25, 0.25, 0.7355]], "relaxed_in": "r²SCAN", "starting_structure": "a calculated one from the Materials Project"}, "ground_state": {"method": "r²SCAN", "program": "dft", "energy_above_hull_meV_per_atom": 6, "band_gap_eV": 5.36, "magnetic_order": "none"}, "notes_on_the_results": {"notes": ["With 2% less and more volume (steps of 0.02 in ln V), and the shape and atoms relaxed, the pressure changes by +0.74 and −0.66 GPa, which is a bulk modulus of 35.1 GPa. Each 1% of volume changes a by 0.35% and c by 0.30%.", "The r²SCAN gap changes by +60 meV when squeezed and by −58 meV when stretched, so dE/d ln V is −2.96 eV and dE/dP is 84.6 meV per GPa.", "The gap stays direct, so the least direct gap has nearly the same slope."]}, "run_times": {"this_property": ["r²SCAN relaxation in a fixed cell, 7 runs (24 atoms, 128 k-points): from 8 s (2 steps) to 14 s (4 steps) on 16 vCPUs (AMD EPYC), summing to 81 s.", "r²SCAN single point with band energies, 3 runs (24 atoms, 45 k-points, bands at 31 k-points): 4 to 7 s each on 16 vCPUs (AMD EPYC), summing to 17 s.", "Together these used 26 vCPU-minutes."]}}